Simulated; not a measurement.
{"formula": "TiAu2", "space_group": "I4/mmm", "property": "magnetocrystalline anisotropy and orbital moments", "method": {"name": "r²SCAN with spin–orbit coupling, in the projected form, by second variation, summed by tetrahedra", "program": "dft", "known_error": "On 20 ferromagnetic metals in our tests, given their measured structures and orders, it had the measured easy direction for 16 and the anisotropy constant within a factor of two for 10, but another order can reverse its sign. r²SCAN has no unique form for spins that can tilt. On 60 random magnets with small cells, in the DFT code but with smearing, older PAW data and coarser k-meshes, the spin–orbit part in its multicollinear form, which we trust less, differed from the projected form's by a median of 21%, and had the other sign for 6. In the projected form, second variation came within 10% of self-consistent runs for 56 of the 58 of those that had both."}, "notes": ["With so heavy an element, second variation can be a third off a self-consistent result.", "The anisotropy is for 0 K, and includes the dipolar energy. We haven't tested the orbital moments against measurements.", "The remaining notes are on the crystal's structure and ground state.", "r²SCAN can give a metal moments that are too large, or that the real one lacks, and can choose the wrong order."], "structure": {"cell": {"a": 3.434, "c": 8.585}, "sites": [["Ti", "2a", 0, 0, 0], ["Au", "4e", 0, 0, 0.3356]], "relaxed_in": "r²SCAN", "starting_structure": "a calculated one from the Materials Project"}, "values": {"anisotropy_constant_MJ_per_m3": 0.93, "anisotropy_energy_meV_per_magnetic_atom": 0.29, "easy_axis": "c", "direction_is_clear_of_the_k_point_error": true, "orbital_moments_μB": {"spins along c": {"Ti": 0.087, "Au": 0.002}, "spins along a": {"Ti": 0.008, "Au": 0.004}}}, "ground_state": {"method": "r²SCAN", "program": "dft", "energy_above_hull_meV_per_atom": 0, "magnetic_order": "antiferromagnetic"}, "notes_on_the_results": {"notes": ["In the calculated order, spins are parallel out to 4.86 Å, and opposed in all of the Ti–Ti pairs at 4.93 Å and in none at 6.87 Å. The real crystal's pattern can be another.", "Spin–orbit coupling is added to the collinear state by second variation. In r²SCAN the spin moments within atomic spheres are Ti ±0.65 μB.", "The easy axis is c. Spins at right angles to it, along a, cost 0.293 meV per magnetic atom more, so K = 0.93 MJ/m³, to within about 0.02 from the k-points and how they are summed.", "In meV per magnetic atom, the energy along a less that along c is made of +0.311 from spin–orbit coupling in second variation with smearing, −0.012 from removing the smearing and −0.006 from the dipolar fields between the atoms (without a sample's shape). Half the change in each element's spin–orbit energy is Ti −0.055, Au +0.333. That splits what two elements cause together equally between them, and would add up to the first part if second order were exact.", "Orbital moments are means over a site's atoms, projected on orthogonalised (Löwdin) atomic orbitals, in second variation, and positive where parallel to the atom's spin.", "The dipolar part is summed over the spin density of the run without spin–orbit coupling. It leaves out each atom's field on itself, taking an atom to be all the points that lie nearest to it.", "In its projected form, r²SCAN sees the spin density only along the direction that is being tested, so a tilt of the spins away from that direction has no exchange field.", "The finest k-mesh has 3,456 points. The directions' energies are summed on it by tetrahedra, which have no smearing but converge more slowly with the k-mesh. The density, the spin and orbital moments and the elements' shares have a Gaussian smearing of 0.1 eV. The PAW data and the cutoff, of 462 eV, are the defaults of the DFT code."]}, "run_times": {"this_property": ["r²SCAN single point (6 atoms, 432 k-points, spin-polarised): 9 s on 4 vCPUs (Intel Xeon).", "NumPy and SciPy, dipolar sum over the spin density: 2 s on 4 vCPUs (Intel Xeon).", "r²SCAN single point with force-theorem magnetic anisotropy, continued from the converged state (6 atoms, 432 k-points, 3,456-point k-mesh for the non-self-consistent bands, spin-polarised): 1.8 min on 4 vCPUs (Intel Xeon).", "Together these used 7.9 vCPU-minutes."]}}